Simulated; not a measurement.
{"property": "adsorption energy", "adsorbate": "Sn(NMe2)4", "adsorbate_name": "tetrakis(dimethylamido)tin", "adsorbate_formula": "C8H24N4Sn", "surface": "Mo(110), with half a layer of O in threefold hollows (2×1)", "series": ["Adsorption of the compounds M(NMe2)4 on Mo(110), with half a layer of O in threefold hollows (2×1), changing the central atom M", "Adsorption of Sn(NMe2)4 on metals with adsorbed O, changing the metal, with its usual cover of O", "Adsorption of Sn(NMe2)4 on the metals, nitrides and oxides that meet in selective deposition, changing the surface"], "definition": "The energy of the slab with one adsorbate, less those of the relaxed clean slab and the free adsorbate, so that a negative one means binding. It has no zero-point, thermal or spin–orbit term.", "method": "Plane-wave PAW DFT, with a dipole correction and Gaussian smearing of 0.2 eV, extrapolated to none. r²SCAN+rVV10 relaxed the slabs at a cutoff of 570 eV with a Γ-centred 3×3 mesh. rev-vdW-DF2 and vdW-DF2 each relaxed the lowest structure and its references again, with no search of its own (so a looser form may be lower in it) and with the slab scaled to its own lattice, at 510 eV (570 for vdW-DF2). The free adsorbate is in a box, at Γ with 0.01 eV of smearing, relaxed from a conformer that the learned potential OrbMol chose. The DFT code's cutoffs are the middle of a smooth edge, and its single points have its search for lower electronic states. The slab's runs have no spin.", "slab": "The slab was cut from the bulk crystal, with 4 atomic layers. The lowest 2 are held at the bulk's places. Its cell has 64 Mo and 8 O, and one adsorbate on one side, which is 0.89 per nm².", "search": "The learned potential PET-MAD with D3 and another learned potential proposed poses from 240 starts and 48 further moves. DFT took a few steps in 10 trials, and went on to relax 4. The search was for the whole molecule, and didn't look for its reactions, whose products may lie much lower. Starts were put in contact, so a barrier may lie between the gas and a structure here.", "known_errors": "This sort of face wasn't checked against measurements. On others r²SCAN+rVV10 mostly bound small adsorbates too strongly, with mean errors of 23% for atoms, radicals and CO on bare metals, 31% for other molecules there and 41% on bare conducting compounds. Against the RPA on its own structures, on Cu, Ru, Mo and TiN, r²SCAN+rVV10 bound molecules more strongly by 0.42 eV on average (44%, in 38 cases), and atoms and radicals by 0.45 eV (12%, in 17). rev-vdW-DF2 did so by 21% and 13%. In 70 random cases, two searches that were at least as thorough as this one differed by over 0.05 eV in five (by up to 1.2 eV, or about 50%), and in a sixth only one of them found a minimum with the molecule whole. So a lower structure is missed in a few per cent or more. In 25 cases, 1.3 to 2 times the area moved the energy by 0.02 eV on average (1%), and 0.19 at most. On ten metallic faces two more held layers moved CO's and O's energies by 0.06 eV on average (2%), and by 0.13 at most.", "notes": ["The pattern of O is borrowed from W(110)."], "adsorption_energy_eV": {"r²SCAN+rVV10": -2.9, "rev-vdW-DF2": -2.4, "vdW-DF2": -1.8}, "agreement": "The 3 functionals agree on the sign. They span 1.10 eV, or 38% of r²SCAN+rVV10's value.", "log10_of_the_desorption_rate_per_s": {"about": "Only an estimate, which takes the binding energy for the barrier. Its prefactor of 1e16 per second is assumed, and could be off by two or three powers of ten. Each 0.1 eV of error in the energy is about another, and r²SCAN+rVV10 mostly binds too strongly, so the true rate is probably higher, and may lie outside the range. A reaction may come first.", "150 °C": {"r²SCAN+rVV10": -19, "range_over_the_functionals": [-19, -5]}, "300 °C": {"r²SCAN+rVV10": -10, "range_over_the_functionals": [-10, 0]}}, "in_r²SCAN+rVV10": {"geometry": {"about": "A bond here is a distance within 0.4 Å of the sum of two covalent radii, or 0.3 Å with H.", "binding": "2 of its N are each bonded to 1 Mo of the surface; its Sn is bonded to 2 O of the surface.", "bonds_to_the_surface": {"adsorbate N (which had bonds to 2 C and 1 Sn) to surface Mo (which had 1 O among its neighbours)": {"ang": [2.3], "bond_index_ICOBI": [0.4]}, "adsorbate Sn (which had bonds to 4 N) to surface O (which had bonds to 3 Mo)": {"ang": [2.25, 2.34], "bond_index_ICOBI": [0.29, 0.26]}, "adsorbate N (which had bonds to 2 C and 1 Sn) to surface Mo (which had 2 O among its neighbours)": {"ang": [2.47], "bond_index_ICOBI": [0.24]}}, "height_of_its_lowest_N_over_the_outermost_O_ang": 1.14, "its_most_changed_bonds_free_and_adsorbed_ang": {"Sn–N": [[2.033, 2.269], [2.033, 2.212], [2.033, 2.05], [2.033, 2.046]], "C–N": [[1.451, 1.483], [1.451, 1.483], [1.451, 1.478], [1.451, 1.475]], "C–H": [[1.102, 1.09], [1.102, 1.094], [1.091, 1.098], [1.102, 1.095]]}, "largest_move_in_the_slab_but_for_H_ang": {"Mo": 0.26}, "shortest_distance_to_its_periodic_images_ang": 3.05}, "parts_of_the_energy_eV": {"straining_the_slab": 0.6, "straining_the_adsorbate": 1.43, "between_its_periodic_images_without_the_slab": -0.03, "joining_the_two_in_those_shapes": -4.9}, "rVV10's_term_within_the_whole_eV": -1.33, "bader_charges_e": {"net_on_the_adsorbate's_atoms": 0.24, "at_its_closest_bonds_before_and_after": {"surface Mo (which had 1 O among its neighbours)": [0.37, 0.54], "adsorbate N (which had bonds to 2 C and 1 Sn)": [-1.23, -1.17], "surface Mo (which had 2 O among its neighbours)": [0.62, 0.67], "adsorbate Sn (which had bonds to 4 N)": [2.14, 2.25]}}, "dipole_of_the_free_adsorbate_debye": 0.0, "work_function_clean_and_covered_eV": [5.17, 3.99], "d_band_centre_of_the_clean_site_from_the_fermi_level_eV": {"Mo": -0.37}, "other_relaxed_structures": [{"binding": "2 of its N are each bonded to 1 Mo of the surface; its Sn is bonded to 3 Mo of the surface.", "closest_bonds": ["adsorbate N (which had bonds to 2 C and 1 Sn) to surface Mo (which had 1 O among its neighbours), 2.28 Å", "adsorbate N (which had bonds to 2 C and 1 Sn) to surface Mo (which had 2 O among its neighbours), 2.32 Å"], "energy_from_the_same_zero_eV": -2.21}], "structure": {"about": "In Å, from the slab's nearest atom, with z along the outward normal.", "cell_ang": [[10.891, 0.0, 0.0], [-3.63, 10.268, 0.0], [0.0, 0.0, 32.0]], "adsorbate": ["Sn 5.08 1.40 1.96", "C 4.59 4.27 3.02", "N 4.95 2.91 3.34", "C 5.69 2.85 4.59", "H 5.47 4.94 3.03", "H 3.87 4.67 3.74", "H 4.15 4.35 2.03", "H 6.14 1.86 4.74", "H 5.04 3.06 5.45", "H 6.50 3.59 4.62", "C 5.71 -1.47 2.94", "N 5.30 -0.13 3.29", "C 4.53 -0.13 4.52", "H 6.24 -1.50 2.00", "H 4.84 -2.16 2.83", "H 6.36 -1.89 3.72", "H 5.17 -0.35 5.39", "H 4.05 0.83 4.70", "H 3.74 -0.90 4.51", "C 8.04 0.80 1.83", "N 7.17 1.80 1.17", "C 7.54 3.13 1.72", "H 7.87 0.80 2.91", "H 7.84 -0.20 1.46", "H 9.10 1.03 1.66", "H 7.41 3.16 2.80", "H 6.90 3.91 1.29", "H 8.59 3.35 1.50", "C 2.14 2.21 1.97", "N 2.97 1.17 1.31", "C 2.52 -0.13 1.82", "H 2.29 2.19 3.06", "H 1.08 2.03 1.76", "H 2.41 3.20 1.61", "H 3.15 -0.94 1.45", "H 1.48 -0.33 1.54", "H 2.56 -0.15 2.92"], "nearest_atoms_of_the_slab": ["O 0.00 0.00 0.00", "O 10.07 2.59 0.03", "O 3.68 5.16 -0.01", "O 4.71 2.68 0.14", "O 6.39 -2.55 0.01", "Mo 3.11 1.65 -0.94", "O 5.43 0.01 0.11", "O 9.16 5.17 0.00", "Mo 6.08 1.70 -1.05", "Mo 7.71 4.37 -1.21", "Mo 8.60 1.73 -1.12", "Mo 1.44 -0.94 -1.13", "O 0.94 -2.56 0.01", "Mo 4.04 -0.82 -1.20", "Mo 6.88 -0.92 -1.11", "Mo 0.56 1.63 -1.12", "Mo 2.26 4.31 -1.20", "Mo 5.10 4.23 -1.14", "Mo 9.48 -0.82 -1.19", "Mo 10.56 4.20 -1.12", "Mo 2.39 -3.48 -1.12", "Mo 6.79 6.88 -1.17", "Mo 4.97 -3.39 -1.17"]}}, "as_the_other_functionals_relaxed_it": {"rev-vdW-DF2": {"lattice_longer_by_percent": 0.1, "binding": "2 of its N are each bonded to 1 Mo of the surface; its Sn is bonded to 1 O of the surface.", "bond_from_its_N_to_Mo_ang": 2.32}, "vdW-DF2": {"lattice_longer_by_percent": 2.7, "binding": "2 of its N are each bonded to 1 Mo of the surface; its Sn is bonded to 1 O of the surface.", "bond_from_its_N_to_Mo_ang": 2.41}}, "orbital_levels_from_the_vacuum_eV": {"about": "An empty level within 1.2 eV of the vacuum is left out.", "r²SCAN+rVV10": {"free_adsorbate": {"highest_filled": -4.72}}}, "runs_below": "They are those on the slab with its adsorbate, and any that ran out of memory. The references' had like inputs, and are left out with their warnings. The first steps were stopped after six on purpose, which the DFT code can call a failure.", "run_times": ["run in the DFT code that needed more memory, 11 runs: 44 to 654 s each on 8 vCPUs (AMD EPYC, Intel Xeon).", "relaxations with a learned potential, and not DFT (109 atoms): 45 s on one shared H100.", "search for poses with the learned potential PET-MAD-S 1.6.0 and D3 (109 atoms): 1,099 s on 16 vCPUs (Intel Xeon).", "r²SCAN+rVV10 first steps from several poses in the DFT code, 3 runs (109 atoms): 476 to 1,642 s each on 16 vCPUs (AMD EPYC).", "r²SCAN+rVV10 relaxation, 4 runs (109 atoms): 256 to 1,734 s each on 16 vCPUs (AMD EPYC, Intel Xeon).", "r²SCAN+rVV10 single point, 3 runs (109 atoms): 262 to 878 s each on 16 vCPUs (AMD EPYC, Intel Xeon).", "rev-vdW-DF2 relaxation (109 atoms): 738 s on 8 vCPUs (AMD EPYC).", "rev-vdW-DF2 single point (109 atoms): 82 s on 16 vCPUs (AMD EPYC).", "vdW-DF2 relaxation (109 atoms): 654 s on 16 vCPUs (AMD EPYC).", "vdW-DF2 single point (109 atoms): 258 s on 16 vCPUs (Intel Xeon)."]}